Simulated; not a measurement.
{"formula": "Rb2VSeS2", "space_group": "C2/m", "property": "spin–orbit splittings at the band edges", "method": {"name": "r²SCAN with spin–orbit coupling", "program": "dft", "known_error": "In our tests on 11 semiconductors with no atom heavier than tellurium, r²SCAN's split-off energies were typically 5% under the measured ones (in Carrier and Wei, arXiv:cond-mat/0403409), while its gaps are usually too narrow, and its spin splittings have had only one test against measurement (Sakano et al., arXiv:1205.3005)."}, "notes": ["The bands, and so the gap, were made self-consistent with spin–orbit coupling, with no atom moved.", "The crystal has an inversion, which with time reversal keeps every level twofold, so no band's spins are split.", "Coordinates of k are in the reciprocal axes of the conventional cell."], "caution": "The crystal's structure or ground state is in some doubt; see the notes after the results.", "values": {"r²SCAN_gap_without_the_coupling_eV": 0.85, "r²SCAN_gap_with_the_coupling_eV": 0.85, "valence_top_at": "near k = (0.43, 0.51, −0.5)", "conduction_bottom_at": "Γ", "valence_spin_splitting_meV": 0, "valence_spin_splitting_coefficient_α_eV_Å": 0, "conduction_spin_splitting_meV": 0, "conduction_spin_splitting_coefficient_α_eV_Å": 0}, "structure": {"cell": {"a": 13.315, "b": 6.981, "c": 9.676, "beta": 125.57}, "sites": [["Rb", "4i", 0.0788, 0, 0.3572], ["Rb", "4i", 0.2846, 0, 0.1728], ["V", "4i", 0.3944, 0, 0.8372], ["Se", "4i", 0.3957, 0, 0.6029], ["S", "4g", 0, 0.2482, 0], ["S", "4i", 0.2115, 0, 0.7766]], "relaxed_in": "r²SCAN+rVV10", "starting_structure": "a calculated one from the Open Quantum Materials Database"}, "ground_state": {"method": "r²SCAN+rVV10", "program": "dft", "energy_above_hull_meV_per_atom": 3, "magnetic_order": "none"}, "notes_on_the_results": {"notes": ["Without the coupling, neither edge is a threefold level that lies clear of the other bands, so no split-off energy is given.", "The remaining notes are on the crystal's structure and ground state.", "At its size, the gap in r²SCAN+rVV10 is typically 20 to 40% too narrow, by our tests, and can be under half the real one."]}, "run_times": {"this_property": ["r²SCAN single point, 2 runs (12 atoms): 8 s (30 k-points) and 18 s (120 k-points) on 4 vCPUs (AMD EPYC).", "r²SCAN single point with band energies (12 atoms, 72 k-points, bands at 107 k-points): 14 s on 16 vCPUs (AMD EPYC).", "r²SCAN single point with band energies (12 atoms, 72 k-points, bands at 21 k-points): 15 s on 4 vCPUs (AMD EPYC).", "r²SCAN+SOC single point with band energies (12 atoms, 45 k-points, with a search for the band edges over many further k-points): 15 s on 16 vCPUs (AMD EPYC).", "Together these used 10 vCPU-minutes."]}}